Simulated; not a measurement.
{"material": "amorphous Si₈₉Al₆B₅ oxynitride with 74% N", "family": "silicate glasses and oxynitrides", "design": {"base": "Si", "second": "B", "second_percent": 5, "third": "Al", "third_percent": 6, "fourth": null, "fourth_percent": 0, "nitrogen": 74}, "nominal_atomic_percent": {"Al": 2.48, "B": 2.07, "N": 43.42, "O": 15.25, "Si": 36.78}, "method": "The learned potential PET-MAD-S 1.6 cooled 6 melts of about 98 atoms (starting temperature 3900 to 4500 K) at 110 to 120 K/ps, with its pressure corrected to DFT's, to 45% of their starting temperature, and then to 300 K in a few ps. r²SCAN+rVV10 then relaxed each glass's atoms and volume at 0 K. Springs kept the hot anions from pairing. So fast a quench leaves more disorder than a real glass has, and the composition may really crystallise or unmix. VASP then calculated the cells in r²SCAN+rVV10 at one k-point, without spin. A cell counts as relaxed if no force is over 0.15 eV/Å. A learned potential proposes how the ions follow a strain or a field, and directions in which it slides are pinned. That can leave one cell's modulus a fifth too high. The moduli are Voigt's averages, an upper bound. Neighbours are counted within 1.32 times the cation's usual distance to its three nearest anions, and their means are over the cations. The mean bond length averages each kind of bond's median. The formation energy is from the elements' crystals and molecules, whose runs had their own cutoff and k-meshes, with no correction. The electrons' responses are plain r²SCAN's. The spectrum is of independent electrons on a finer mesh, with the empty bands raised by HSE06's shift. Tauc's line is fitted where α is 30,000 to 200,000 per cm, and no gap is given where it ends well below the cells' lowest transitions. The index is at 633 nm, from ε∞ in a finite field, with that spectrum's dispersion.", "check_against_measurements": {"summary": "Against measurements on dense films and bulk glasses of oxides and oxynitrides, this method's mean error, and its root-mean-square error in a change, were: density 1% low and 5% (45 cases); Young's modulus 18% low and 21% (29 cases); index 1% high and 3% (34 cases); dielectric constant κ 3% low and 37% (76 cases); Tauc gap 13% low and 23% (31 cases, and 1 with no value). Over amorphous materials of all sorts, they were 1% high and 2% for 50 bond lengths, and 1% high and 13% for 53 coordination numbers. No formation energy or thermal conductivity was compared.", "properties": {"density": {"bar": "met", "least_change_taken_as_resolved": "12%"}, "Young's modulus": {"bar": "missed, with an error in a change of 21% (23% among films), against a bar of 11% and 64% for predicting no change", "least_change_taken_as_resolved": "26%"}, "refractive index": {"bar": "missed, with an error in a change of 4.1% among films, against a bar of 3.5% and 19% for predicting no change", "least_change_taken_as_resolved": "7%"}, "dielectric constant κ": {"bar": "missed, with an error in a change of 37% (45% among films), against a bar of 15% and 90% for predicting no change", "least_change_taken_as_resolved": "45%"}, "Tauc gap": {"bar": "missed, with an error in a change of 23%, against a bar of 9% and 39% for predicting no change", "least_change_taken_as_resolved": "26%"}, "mean bond length": {"bar": "missed, with an error in a change of 2.7% among films, against a bar of 2% and 22% for predicting no change", "least_change_taken_as_resolved": "4%"}, "mean coordination number": {"bar": "missed, with an error in a change of 13% (15% among films), against a bar of 10% and 69% for predicting no change", "least_change_taken_as_resolved": "17%"}}}, "density_g_per_cm3": {"mean": 2.905, "standard_error": 0.033, "cells": 6}, "youngs_modulus_gpa": {"mean": 209.05, "standard_error": 6.21, "cells": 6}, "refractive_index": {"mean": 1.906, "standard_error": 0.016, "cells": 4}, "static_dielectric_constant": {"mean": 7.409, "standard_error": 0.114, "cells": 4}, "tauc_gap_ev": {"mean": 4.761, "standard_error": 0.115, "cells": 4}, "mean_coordination": {"mean": 3.992, "standard_error": 0.018, "cells": 6}, "mean_bond_length_angstrom": {"mean": 1.716, "standard_error": 0.002, "cells": 6}, "formation_energy_ev_per_atom": {"mean": -1.504, "standard_error": 0.009, "cells": 6}, "reuss_lower_bound_on_youngs_modulus_gpa": 198.92, "neighbours": {"Al": {"N": {"number": 3.333, "median_distance_angstrom": 1.874}, "O": {"number": 0.8, "median_distance_angstrom": 1.803}}, "B": {"N": {"number": 2.5, "median_distance_angstrom": 1.468}, "O": {"number": 0.583, "median_distance_angstrom": 1.379}}, "N": {"Al": {"number": 0.196, "median_distance_angstrom": 1.874}, "B": {"number": 0.118, "median_distance_angstrom": 1.468}, "Si": {"number": 2.729, "median_distance_angstrom": 1.737}}, "O": {"Al": {"number": 0.133, "median_distance_angstrom": 1.803}, "B": {"number": 0.078, "median_distance_angstrom": 1.379}, "Si": {"number": 1.944, "median_distance_angstrom": 1.636}}, "Si": {"N": {"number": 3.222, "median_distance_angstrom": 1.737}, "O": {"number": 0.81, "median_distance_angstrom": 1.636}}}, "spectrum": {"note": "Near and below the gap it includes the defect states that so fast a quench leaves.", "photon_energy_ev": [3.8, 4.3, 4.8, 5.3, 5.8, 6.3, 6.8, 7.3, 7.8], "epsilon_2": [0.0, 0.004, 0.049, 0.153, 0.377, 0.628, 1.036, 1.593, 2.101]}, "notes_on_the_results": {"remarks": ["HSE06's highest filled and lowest empty levels at Γ, which may be a defect's, lie 4.08, 4.90, 4.35, 4.21 eV apart in the cells. It puts the six levels on each side of the gap 0.94 eV further apart, on average, than r²SCAN does.", "Tauc's line is fitted to the cells' mean r²SCAN spectrum of independent electrons, raised by that much, where α is 30,000 to 200,000 cm⁻¹. α first reaches 10,000 cm⁻¹ at 5.05 eV and 100,000 cm⁻¹ at 6.40 eV.", "The cells' own indices are 1.910, 1.860, 1.937, 1.914, and those cells' mean density is 2.910 g/cm³."]}, "run_times": ["melt and quench on the learned potential PET-MAD-S 1.6 (with VASP's single points, to correct its pressure), 6 runs (97 to 99 atoms): 6,144 to 6,675 s each on 4 vCPUs (AMD EPYC).", "r²SCAN+rVV10 relaxation in VASP, 6 runs (97 to 99 atoms): 199 to 785 s each on 16 vCPUs (AMD EPYC, Intel Xeon).", "r²SCAN response to a field in VASP, 4 runs (97 to 99 atoms): 735 to 1,102 s each on 16 vCPUs (AMD EPYC, Intel Xeon).", "r²SCAN+rVV10 force constants in VASP, 4 runs (97 to 99 atoms): 330 to 547 s each on 16 vCPUs (AMD EPYC, Intel Xeon).", "r²SCAN+rVV10 elastic constants in VASP, 6 runs (97 to 99 atoms): 650 to 1,197 s each on 16 vCPUs (AMD EPYC).", "HSE06 levels in VASP, 4 runs (97 to 99 atoms): 119 to 263 s each on 16 vCPUs (AMD EPYC, Intel Xeon).", "r²SCAN optical spectrum in VASP, 4 runs (97 to 99 atoms): 461 to 700 s each on 16 vCPUs (AMD EPYC)."]}